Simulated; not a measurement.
{"formula": "C8H2N10O9", "space_group": "Fdd2", "property": "effective masses", "method": {"name": "r²SCAN+rVV10 without spin–orbit coupling or phonons, as the bare bands' conductivity masses, averaged over each edge's carriers at 300 K", "program": "The DFT code and BoltzTraP2 26.3.1"}, "notes": ["A carrier's mass is the harmonic mean over directions.", "The distance to the next band is the least at one k-point, among the states within 0.1 eV of the edge.", "Values are capped at 50 mₑ. A heavier mass is only rough, and the interpolation's noise can make it far too light.", "Coordinates of k are in the reciprocal axes of the conventional cell.", "The remaining notes are on the crystal's structure and ground state.", "In a crystal of molecules, the gap in r²SCAN+rVV10 was typically 35 to 45% narrower than by G₀W₀ in our tests."], "caution": "Some of these results are doubtful; see the notes after them.", "structure": {"cell": {"a": 17.323, "b": 30.244, "c": 5.036}, "sites": [["C", "16b", 0.0519, 0.0179, 0], ["C", "16b", 0.0501, 0.326, 0.63], ["C", "16b", 0.1188, 0.0397, 0.1114], ["C", "16b", 0.1231, 0.0678, 0.3363], ["H", "16b", 0.0211, 0.3463, 0.774], ["O", "8a", 0, 0, 0.168], ["O", "16b", 0.0027, 0.4128, 0.8724], ["O", "16b", 0.0776, 0.1099, 0.6755], ["O", "16b", 0.0897, 0.2122, 0.6844], ["O", "16b", 0.1053, 0.1794, 0.0672], ["N", "16b", 0.0146, 0.3039, 0.4328], ["N", "16b", 0.0341, 0.0117, 0.7526], ["N", "16b", 0.0617, 0.0893, 0.4724], ["N", "16b", 0.0694, 0.196, 0.8891], ["N", "16b", 0.0609, 0.2816, 0.2674]], "relaxed_in": "r²SCAN+rVV10", "starting_structure": "a measured one from the Crystallography Open Database"}, "values": {"electron_mass_mₑ": 5.8, "electron_masses_by_direction_mₑ": {"along c": 3.7, "along a": 4.2, "along b": "over 50"}, "electron_density_of_states_mass_mₑ": 7.0, "effective_density_of_conduction_states_at_300_K_per_cm3": 4.6e+20, "conduction_bottom_at": "zone-boundary point k = (0.5, 0.5, 0.5)", "distance_to_the_next_conduction_band_eV": 0.0, "hole_mass_mₑ": 11, "hole_masses_by_direction_mₑ": {"along a": 4.1, "along c": 36, "along b": "over 50"}, "hole_density_of_states_mass_mₑ": 15, "effective_density_of_valence_states_at_300_K_per_cm3": 1.5e+21, "valence_top_at": "Γ", "distance_to_the_next_valence_band_eV": 0.0}, "ground_state": {"method": "r²SCAN+rVV10", "program": "dft", "energy_above_hull_meV_per_atom": 763, "magnetic_order": "none"}, "notes_on_the_results": {"notes": ["Electrons, whose edge lies at the zone-boundary point k = (0.5, 0.5, 0.5): 3.66 mₑ along c, 4.20 along a and 400 along b, with a harmonic mean of 5.84. Their density-of-states mass, with all bands and valleys, is 6.95 mₑ. At the edge's own wavevector, the next band lies 0.13 eV higher. Among the states within 0.1 eV of the edge, that vertical distance falls to zero.", "Holes, whose edge lies at Γ: 4.08 mₑ along a, 36.4 along c and 610 along b, with a harmonic mean of 10.9. Their density-of-states mass, with all bands and valleys, is 15.1 mₑ. At the edge's own wavevector, the next band lies 0.01 eV lower. Among the states within 0.1 eV of the edge, that vertical distance falls to zero.", "HSE06 puts the valence top at zone-boundary point k = (0, 1, 0), so the holes' masses may differ from these.", "A check of the slopes at some points suggests that the interpolation makes the electrons about 7% too light."], "on_the_method": {"known_error": "We have no test on crystals of molecules or on bands as narrow as its electrons' and holes', whose masses depend strongly on the functional, and whose real carriers often hop as small polarons."}}, "run_times": {"this_property": ["r²SCAN+rVV10 single point with band energies, 6 runs (58 atoms, 20 k-points): from 12 s (bands at 1 k-point) to 6.0 min (bands at 320 k-points) on 16 vCPUs, summing to 13 min.", "BoltzTraP2, band interpolation and Boltzmann transport (58 atoms, 10 bands, 142 irreducible k-points): 3 s on 4 vCPUs (Intel Xeon).", "Together these used 3.5 vCPU-hours."]}}